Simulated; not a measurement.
{"formula": "CsRbGa2As2O7", "space_group": "Imm2", "property": "orbital make-up of the electronic states", "method": {"name": "r²SCAN, with Löwdin's projections of the states", "program": "our DFT code", "known_error": "In our tests on 61 crystals, our DFT code and VASP agreed within 0.05 eV on a centre and 1 point on a share nine times in ten, but another choice of orbitals often changes a share by 10 to 60% of itself, and typically moves a centre by 0.1 eV, or by 0.3 for an early metal's d and 0.7 for a metal's p."}, "notes": ["Our DFT code projects the states on free atoms' orbitals, made orthogonal by Löwdin's method, and our own script averages over energy, so counts and shares are approximate.", "A shell's centre is the mean energy of the middle 80% of its filled states, over all its element's atoms, and its marks are the means around their 10% and 90% points. Its count includes its share of the bonds, so a formally empty shell has one too.", "What a shell has below the lowest energy that is counted, as in the 2s bands of N, O and F, is left out, so its count can be short.", "The shares of the highest filled and the lowest empty state are means over any states that are degenerate with them. Those within 0.3 eV can differ, since a flatter band nearby can outweigh that state.", "The empty d shell of Cs isn't projected on, so the other atoms' shares take in part of that weight.", "These states are calculated without spin–orbit coupling, which would split Cs 5p and Rb 4p.", "The remaining notes are on the crystal's structure and ground state.", "The gap in r²SCAN is typically 20 to 30% too narrow, by our tests."], "caution": "Some of these results are doubtful; see the notes after them.", "values": {"filled_shells": {"Cs 5p": {"electrons_per_atom": 5.9, "centre_eV": -7.02, "lower_mark_eV": -7.1, "upper_mark_eV": -6.1}, "Rb 4p": {"electrons_per_atom": 6.0, "centre_eV": -9.73, "lower_mark_eV": -9.9, "upper_mark_eV": -9.6}, "Ga 4s": {"electrons_per_atom": 0.5, "centre_eV": -6.19, "lower_mark_eV": -9.1, "upper_mark_eV": -3.9}, "Ga 4p": {"electrons_per_atom": 0.8, "centre_eV": -3.76, "lower_mark_eV": -6.7, "upper_mark_eV": -1.9}, "As 4s": {"electrons_per_atom": 1.3, "centre_eV": -6.88, "lower_mark_eV": -9.8, "upper_mark_eV": -0.3}, "As 4p": {"electrons_per_atom": 1.8, "centre_eV": -3.55, "lower_mark_eV": -5.7, "upper_mark_eV": -0.3}, "O 2p": {"electrons_per_atom": 5.0, "centre_eV": -2.66, "lower_mark_eV": -6.0, "upper_mark_eV": -0.9}}, "shares_within_0.3_eV_of_the_valence_band_top_percent": {"O 2p": 58, "As 4p": 20, "As 4s": 16, "Ga 4p": 1, "the rest": 5}, "shares_within_0.3_eV_of_the_conduction_band_bottom_percent": {"As 4p": 30, "O 2p": 15, "Ga 4s": 8, "Ga 4p": 3, "As 4s": 1, "the rest": 44}, "shares_of_the_highest_filled_state_percent": {"O 2p": 59, "As 4p": 20, "As 4s": 17, "Ga 4p": 1, "the rest": 4}, "shares_of_the_lowest_empty_state_percent": {"As 4p": 32, "O 2p": 14, "Ga 4s": 6, "Ga 4p": 1, "As 4s": 1, "the rest": 45}}, "structure": {"cell": {"a": 5.493, "b": 10.025, "c": 9.123}, "sites": [["Cs", "2a", 0, 0, 0], ["Rb", "2b", 0, 0.5, 0.1634], ["Ga", "4d", 0, 0.1647, 0.3984], ["As", "4d", 0, 0.2893, 0.7224], ["O", "2a", 0, 0, 0.3193], ["O", "4d", 0, 0.1526, 0.6], ["O", "8e", 0.2412, 0.2316, 0.835]], "relaxed_in": "r²SCAN", "starting_structure": "a calculated one from the Open Quantum Materials Database"}, "ground_state": {"method": "r²SCAN", "program": "our DFT code", "energy_above_hull_meV_per_atom": 9, "magnetic_order": "none"}, "notes_on_the_results": {"notes": ["Energies are from the valence-band top, and states are counted down to −12 eV, or −17 for Cs 5p, Rb 4p, Ga 4s and As 4s. A shell may have gaps between its marks, so its centre is a mean and needn't be a level. Weight in a distant band can pull a mark far out, and the centre too.", "The highest energy at which Cs 5p holds most of the states is −6.93 eV, and the next band begins 0.60 eV above that. The highest energy at which Rb 4p holds most of the states is −9.63 eV, with no empty range between that and the next filled states.", "The rest of the states lies in shells that aren't named, such as most elements' outer s, or in no orbital, as between the atoms. At the conduction-band bottom it is so large that the named shells are a poor description. Most metals' empty p shells aren't projected on, so their neighbours' counts and shares take in part of that weight."]}, "run_times": {"this_property": ["Our DFT code, r²SCAN single point with density of states (13 atoms, 5×5×5 k-mesh, 12×12×12 k-mesh for the density of states): 69 s on 16 vCPUs (Intel Xeon)."]}}